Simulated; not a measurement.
{"formula": "KNbF6", "space_group": "P4_2/mcm", "property": "effective masses", "method": {"name": "r²SCAN without spin–orbit coupling or phonons, as the bare bands' conductivity masses, averaged over each edge's carriers at 300 K", "program": "The DFT code and BoltzTraP2 26.3.1"}, "notes": ["A carrier's mass is the harmonic mean over directions.", "The distance to the next band is the least at one k-point, among the states within 0.1 eV of the edge.", "A density-of-states mass gives the effective density of states at 300 K, and can lie under the conductivity mass where a band isn't parabolic.", "Values are capped at 50 mₑ. A heavier mass is only rough, and the interpolation's noise can make it far too light.", "The remaining notes are on the crystal's structure and ground state.", "The gap of a halide in r²SCAN is typically 25 to 35% too narrow, by our tests."], "caution": "Some of these results are doubtful; see the notes after them.", "values": {"electron_mass_mₑ": 40, "electron_masses_by_direction_mₑ": {"in the ab plane": 31, "along c": "over 50"}, "electron_density_of_states_mass_mₑ": 36, "effective_density_of_conduction_states_at_300_K_per_cm3": 5.4e+21, "conduction_bottom_at": "M", "distance_to_the_next_conduction_band_eV": 0.0, "hole_mass_mₑ": 13, "hole_masses_by_direction_mₑ": {"in the ab plane": 16, "along c": 8.7}, "hole_density_of_states_mass_mₑ": 11, "effective_density_of_valence_states_at_300_K_per_cm3": 9.1e+20, "valence_top_at": "Γ", "distance_to_the_next_valence_band_eV": 0.0}, "structure": {"cell": {"a": 5.262, "c": 9.673}, "sites": [["K", "2b", 0, 0, 0.25], ["Nb", "2c", 0.5, 0.5, 0], ["F", "4i", 0.2429, 0.2429, 0], ["F", "8o", 0.3181, 0.3181, 0.362]], "relaxed_in": "r²SCAN", "starting_structure": "a calculated one from the Materials Project"}, "ground_state": {"method": "r²SCAN", "program": "dft", "energy_above_hull_meV_per_atom": 0, "magnetic_order": "none"}, "notes_on_the_results": {"notes": ["Electrons, whose edge lies at M: 31.3 mₑ in the ab plane and 83 along c, with a harmonic mean of 39.5. Their density-of-states mass, with all bands and valleys, is 35.9 mₑ. Two bands meet at the edge.", "A check of the slopes at some points suggests that the interpolation makes the holes about 8% too heavy.", "The remaining notes are on the crystal's structure and ground state.", "The crystal's relaxation began in space group P-4c2 with 16 atoms in the primitive cell, and ended within 0.03 Å of the higher symmetry of space group P4_2/mcm."], "on_the_method": {"known_error": "We have no test on bands as narrow as its electrons' and holes', whose masses depend strongly on the functional, and whose real carriers often hop as small polarons."}}, "run_times": {"this_property": ["r²SCAN single point with band energies, 2 runs (16 atoms, 36 k-points): 11 s (bands at 30 k-points) and 12 s (bands at 22 k-points) on 4 vCPUs (AMD EPYC).", "r²SCAN single point with band energies, 3 runs (16 atoms, 36 k-points): from 9 s (bands at 158 k-points) to 19 s (bands at 320 k-points) on 16 vCPUs (AMD EPYC), summing to 42 s.", "BoltzTraP2, band interpolation and Boltzmann transport (16 atoms, 13 bands, 170 irreducible k-points): 7 s on 4 vCPUs (Intel Xeon).", "Together these used 13 vCPU-minutes."]}}